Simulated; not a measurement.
{"formula": "Ag2CuPO4", "space_group": "P1", "property": "lattice thermal conductivity", "of": {"temperature_K": 600}, "method": {"name": "the phonons' Boltzmann equation with three-phonon, four-phonon and isotope scattering, and wave-like tunnelling between branches, on forces from r²SCAN", "program": "The DFT code, phono3py 4.13 and FourPhonon 1.3, with our own scripts for the force constants", "known_error": "In our tests near 300 K, some in PBEsol, crystals that were too anharmonic for this method or had imaginary modes came out at 0.3 to 4 times the measured value."}, "notes": ["The crystal is taken as perfectly ordered, and any mixing of its elements on one kind of site, as in a solid solution, would usually lower the conductivity, and greatly if their masses differ widely.", "An element's sites are numbered in the order in which the structure lists them.", "Wavevectors q are in the reciprocal axes of the conventional cell.", "The remaining notes are on the crystal's structure and ground state.", "r²SCAN binds monovalent Cu in oxides too weakly against divalent Cu and the metal, by about 0.1 eV for each Cu atom in our test against measurement. So it makes Cu₂O unstable against CuO and Cu, though the real one is stable.", "r²SCAN puts Cu's and Ag's filled d levels too high, so such a compound's gap is typically 0.8 to 1.5 eV too narrow, and can close."], "caution": "Some of these results are doubtful; see the notes after them.", "values": {"conductivity_W_per_m_K": null}, "structure": {"cell": {"a": 4.943, "b": 4.941, "c": 5.217, "alpha": 63.92, "beta": 63.77, "gamma": 84.57}, "sites": [["Ag", "1a", 0, 0, 0], ["Ag", "1a", 0.2493, 0.817, 0.4754], ["Cu", "1a", 0.3914, 0.6081, 0.032], ["P", "1a", 0.6972, 0.2441, 0.5153], ["O", "1a", 0.0062, 0.4254, 0.3734], ["O", "1a", 0.4409, 0.3694, 0.7192], ["O", "1a", 0.6313, 0.2416, 0.2531], ["O", "1a", 0.7284, 0.9109, 0.7309]], "relaxed_in": "r²SCAN", "starting_structure": "a calculated one from the Alexandria database"}, "ground_state": {"method": "r²SCAN", "program": "dft", "energy_above_hull_meV_per_atom": 67, "magnetic_order": "none"}, "notes_on_the_results": {"notes": ["The conductivity isn't settled, since at 600 K the calculated widths of its phonons are on average 21.1% of their frequencies, counting none as over 100%, and we trust this perturbation theory only up to 8%. Without four-phonon scattering, whose calculated rates are unsure once they are so high, the mean width would be 12.1%. The fitted force constants give no imaginary phonon.", "The solution itself came to 0.74 W/(m K), as a mean over directions. That and the figures below may be far off, and count as no values. In our tests, crystals that were too anharmonic mostly came out at 0.4 to 0.9 times their measured conductivities, but CuI at 4 times. The force constants were fitted to the forces in 296 randomly displaced supercells, with Born charges found by perturbation theory with r²SCAN.", "By direction, the solution came to 0.76 W/(m K) along a, 0.71 along b and 0.55 along c, and its principal values are 0.53, 0.61 and 1.09. The lowest lies 17° from c.", "The heat capacity is 2.96 MJ/(m³ K). In displacements as large as classical thermal motion's, the cubic forces are 23% of the harmonic ones. The strongest bonds set that figure, which says little of a loosely held atom. Over all the modes, most of which carry little heat, the phonons' widths are on average 21.1% of their frequencies, and would be 12.1% without four-phonon scattering. Four-phonon collisions make 39% of the scattering of those that carry the heat.", "Half of the heat is carried by phonons below 42 cm⁻¹, and nine tenths below 348, in a spectrum that reaches 1089 and whose widest gap runs from 608 to 901. Half is carried by free paths of over 0.88 nm, in modes that hold 1.8% of the heat capacity. Half is carried by phonons that are faster than 1.8 km/s, and half by those that live longer than 0.63 ps. These medians follow whichever modes still carry the heat, so more scattering can raise them. Those figures are of the mean over directions. In the worst one, half of the heat is carried by modes that hold 0.41% of the heat capacity, and the carriers' velocities have a median component that way of 1.2 km/s, and their lifetimes a median of 1.1 ps. In the best, those are 2.7%, 1.6 km/s and 0.36 ps.", "By frequency, in steps of 100 cm⁻¹ from zero, the shares of the heat are 69, 11, 5, 6, 1 and 5%, with 4% above 600. By branch, counted from the lowest at each wavevector, the first 6 carry 25, 20, 15, 3, 2 and 3%, and the other 18 together 32%.", "These are the 8 modes with the largest shares of the heat on this mesh of 1,331 wavevectors, each with its number of equivalent wavevectors, its frequency, speed and lifetime, and their joint share: branch 3 at q = (0, 1/11, 0), ×2, 32 cm⁻¹, 4.3 km/s, 2.2 ps, 2.0%; branch 3 at q = (1/11, 0, 1/11), ×2, 31 cm⁻¹, 4.0 km/s, 2.4 ps, 1.9%; branch 3 at q = (0, 0, 1/11), ×2, 29 cm⁻¹, 4.0 km/s, 2.3 ps, 1.8%; branch 1 at q = (0, 1/11, 0), ×2, 11 cm⁻¹, 2.0 km/s, 7.3 ps, 1.4%; branch 3 at q = (0, 1/11, 1/11), ×2, 31 cm⁻¹, 3.9 km/s, 1.9 ps, 1.4%; branch 2 at q = (0, 1/11, 1/11), ×2, 14 cm⁻¹, 2.1 km/s, 5.6 ps, 1.2%; branch 1 at q = (0, 1/11, 1/11), ×2, 10 cm⁻¹, 1.5 km/s, 10 ps, 1.1%; branch 1 at q = (1/11, 0, 1/11), ×2, 9 cm⁻¹, 1.9 km/s, 6.8 ps, 1.1%. The modes nearest Γ also stand for the longer waves that the mesh misses, so their shares, and those of the lowest frequencies, depend on the mesh. The four-phonon rates are sampled at random, so the lifetime and share of a mode that is scattered mostly that way can be far off.", "It would be 23% higher without four-phonon scattering, the same with one isotope of each element, and the same by relaxation times, which treat every collision as resisting the flow. Tunnelling between modes gives 69% of it, or 0.52 W/(m K), which is left out of the shares of the heat above. Our own correction for the longest sound waves, which phono3py's mesh samples poorly, gives 3% of the conductivity. In grains of 100 nm, whose walls scatter every phonon, it is 0.74 W/(m K), or 100% as much. That includes 0.52 W/(m K) of tunnelling, which was calculated again with the walls' scattering added to the modes' widths. Of the heat in those grains, tunnelling aside, half is carried below 44 cm⁻¹ and nine tenths below 397, and the lowest three branches carry 58%. With tunnelling, the conductivity within such a grain is 0.75 W/(m K) along a, 0.70 along b and 0.54 along c. Tunnelling isn't calculated again for the mean values without four-phonon scattering and with one isotope of each element, but is held at 0.52 W/(m K).", "By the fitted force constants, the lowest optical mode at Γ is 58 cm⁻¹, with 93% of its kinetic energy on Ag (52% on Ag2 and 41% on Ag1); and the lowest mode of the waves that double the cell, at q = (0, 1/2, 0), is 29 cm⁻¹, with 79% of its kinetic energy on Ag (74% on Ag2) and 12% on O. Under 40 cm⁻¹ the fit can be off by tens of cm⁻¹, and can hide a weak instability. A mode can be low because its atoms are heavy, so these shares needn't show which atom is held most loosely.", "At 600 K its phonons are strongly damped. Heat then also shifts their frequencies, which is left out, and can change the value by a third or more.", "A separate calculation of its harmonic spectrum, by frozen waves, found no imaginary mode at its own wavevectors."]}, "run_times": {"this_property": ["Drawing of randomly displaced supercells: 2 s on 4 vCPUs (Intel Xeon).", "r²SCAN single point, 260 runs: from 8 s (24 atoms, 16 k-points) to 2.1 min (40 atoms, 36 k-points) on 4 vCPUs, summing to 92 min.", "r²SCAN single point, 40 runs: from 8 s (40 atoms, 16 k-points) to 45 s (40 atoms, 36 k-points) on 16 vCPUs, summing to 11 min.", "r²SCAN DFPT permittivity and Born charges with their ground state (8 atoms, 240 k-points, further k-points of its own for the field's response): 2.7 min on 4 vCPUs (Intel Xeon 6975P-C).", "phono3py and FourPhonon, phonon Boltzmann transport with three-phonon scattering and randomly sampled four-phonon processes, after a fit of force constants to given forces (8 atoms, 1,331 three-phonon q-points): 14 min on 16 vCPUs (AMD EPYC).", "Together these used 13 vCPU-hours."]}}